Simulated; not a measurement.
{"material": "ZrO2 with Sc on 6.25% of the cation sites, compensating vacancies on 1.56% of the O sites and uncompensated vacancies on 1.56% of the O sites, stress-free", "series": ["ZrO2 with 2 Sc on cation sites, 1 anion vacancy and n uncompensated anion vacancies, in a cell of 32 formula units, stress-free: the number n changes", "Fluorite oxides with 2 Sc on cation sites, 1 anion vacancy and 1 uncompensated anion vacancy, in a cell of 32 formula units, stress-free: the host changes", "ZrO2 with 2 X on cation sites, 1 anion vacancy and 1 uncompensated anion vacancy, in a cell of 32 formula units, stress-free: the element X changes"], "method": "Plane-wave PAW DFT in our DFT code, with static nuclei, in a neutral periodic cell of 32 formula units, Zr30Sc2O62. Structures were searched with the learned potential PET-MAD, which also proposed the steps, and relaxed on r²SCAN+rVV10's forces at the k-point (¼, ¼, ¼). Values in r²SCAN, PBEsol and LDA are each relaxed again in that functional, on its own lattice, and HSE06's are single points on the r²SCAN+rVV10 structures. Energies, gaps and charges are taken on four k-points that include Γ, after a search for lower electronic states, which also tries spin in the main method, and in the others if the gap is narrow. A gap is between the last filled and the first empty level there, a defect's included. The smooth cutoff is centred at 570 eV, or 510 eV in HSE06. The cell's edges are free and its angles held, but for the monoclinic phase's own. The polar phase's long axis is a, its polar and spacer layers alternate along b, and its polar axis is c. Space groups are those of the pure oxides. Each phase was tested for a plateau by relaxing its atoms further, towards 0.001 eV/Å, and then its cell if they moved, and any fall of over 0.5 meV per formula unit was kept. The cations are in one fixed quasi-random arrangement. Coordinations are Hoppe's effective ones, with their weighted bond lengths. PET-MAD tried each compensating vacancy or guest anion on each site in turn, separately in each stress-free phase. Uncompensated vacancies were put in one at a time, and r²SCAN+rVV10 tried each on every distinct site of each stress-free phase. The search for the tetragonal phase leans against forms in which Hf and Zr lose their eighth bond, and of two searches for a sevenfold phase, one that keeps it whole is preferred to one that half collapses. Two cells' levels are lined up by the mean electrostatic potential at their O atoms. There is no vibrational, surface or interface energy.", "known_errors": ["The checks against measurements give mean differences, for r²SCAN+rVV10 unless another method is named. Our marks were set beforehand. A value's is in brackets, and changes between compositions or stresses have to be within 50% of their size, with 80% going the right way.", "The polar phase's lattice constants, against measured ones of HfO2 with Ce, Y or Zr and of ZrO2: 0.6% off on 16 values (mark 1%). This met our marks.", "The HSE06 gap, against a film of Hf0.5Zr0.5O2: 6% too high on 1 value (mark 10%). This met our marks.", "The tetragonal phase's energy over the monoclinic's at 0 K, against the heats of that change in hot HfO2 and ZrO2: 28% too high on 2 values (mark 30%); the change is 98% off. This missed our marks.", "Whether the dopants with which one lab found a high remanent polarisation (Y, La, Sr, Ba, Nd, Sm and Er) favour polar over monoclinic HfO2, at 6.25%, more than those with a low one (Al, Ga, In, Mg, Co and Ni): 42 of 42 pairs go the right way. This met our marks. The order within either group wasn't tested.", "Which way HfO2's phases move with more Y, Sr, Ba, Mg or Ce, against experiment: 5 of 6 go the right way. This met our marks. The wrong one is Mg's.", "Other dopants weren't checked, nor the effects of vacancies or strain.", "VASP's r²SCAN+rVV10 differs by 6% on 23 energies (of 36 meV per formula unit on average).", "In undoped crystals, on 33 energies (of 47 meV per formula unit on average), the differences from the RPA are 6% for r²SCAN+rVV10, 33% for r²SCAN, 13% for PBEsol, 35% for LDA and 50% for HSE06.", "A doped cell's stress-free phases are searched twice, the second time harder. So a lower form may remain.", "Another quasi-random arrangement of the dopants changed 84 energies between phases by 24% on average, and 28 meV per formula unit at most."], "energy_over_the_polar_phase_meV_per_formula_unit": {"monoclinic (P2₁/c)": {"r²SCAN+rVV10": -28.6, "r²SCAN": -44.3, "PBEsol": -45.3, "LDA": -32.2, "HSE06": -56.1, "methods_agree_on_the_sign": "yes"}, "antipolar orthorhombic (Pbca)": {"r²SCAN+rVV10": -9.2, "r²SCAN": -5.7, "PBEsol": -7.4, "LDA": -9.2, "HSE06": -2.6, "methods_agree_on_the_sign": "yes"}, "tetragonal (P4₂/nmc)": {"r²SCAN+rVV10": 5.1, "r²SCAN": 10.5, "PBEsol": 5.8, "LDA": -11.9, "HSE06": 11.4, "methods_agree_on_the_sign": "no"}}, "lowest_of_these": {"r²SCAN+rVV10": "monoclinic", "r²SCAN": "monoclinic", "PBEsol": "monoclinic", "LDA": "monoclinic", "HSE06": "monoclinic"}, "changes": {"from": "ZrO2 with Sc on 6.25% of the cation sites and compensating vacancies on 1.56% of the O sites, stress-free", "the monoclinic (P2₁/c) phase's energy over the polar phase's, in meV per formula unit": {"r²SCAN+rVV10": 6.6, "r²SCAN": 6.5, "PBEsol": 7.0, "LDA": 7.2, "HSE06": 7.7, "methods_agree_on_the_sign": "yes"}, "the antipolar orthorhombic (Pbca) phase's energy over the polar phase's, in meV per formula unit": {"r²SCAN+rVV10": 0.9, "r²SCAN": 0.9, "PBEsol": 0.4, "LDA": 0.4, "HSE06": 1.5, "methods_agree_on_the_sign": "too close to tell"}, "the tetragonal (P4₂/nmc) phase's energy over the polar phase's, in meV per formula unit": {"r²SCAN+rVV10": -4.6, "r²SCAN": -5.3, "PBEsol": -4.2, "LDA": -3.0, "HSE06": -5.4, "methods_agree_on_the_sign": "yes"}, "the polar phase's gap, in eV": {"r²SCAN+rVV10": -2.23, "r²SCAN": -2.26, "PBEsol": -2.09, "LDA": -2.12, "HSE06": -2.72, "methods_agree_on_the_sign": "yes"}, "the polar phase's last filled and first empty levels, in eV": {"HSE06": [2.67, -0.05]}}, "phases": {"polar orthorhombic (Pca2₁)": {"search": "The last vacancy had 63 distinct sites, and r²SCAN+rVV10 refined 6.", "r²SCAN+rVV10": {"a_b_c_A": [5.256, 5.057, 5.087], "volume_per_cation_site_A3": 33.8, "by_element": {"Sc": {"coordination": 6.2, "bond_A": 2.137, "bader_charge_e": 2.12}, "Zr": {"coordination": 6.6, "bond_A": 2.142, "bader_charge_e": 2.65}, "O": {"coordination": 3.4, "bond_A": 2.141, "bader_charge_e": -1.35}}, "mean_anion_shifts_from_fluorite_A": {"tetragonal_along_a": 0.348, "polar_along_c": 0.273, "antipolar_along_c": 0.271}, "rms_shift_from_the_pure_phase_A": 0.08}, "r²SCAN": {"a_b_c_A": [5.27, 5.068, 5.101]}, "PBEsol": {"a_b_c_A": [5.241, 5.046, 5.074]}, "LDA": {"a_b_c_A": [5.197, 5.011, 5.034]}, "gap_eV": {"r²SCAN+rVV10": 1.56, "r²SCAN": 1.6, "PBEsol": 1.32, "LDA": 1.25, "HSE06": 2.2}, "lowest_sites_found": [{"what": "anion vacancy", "bonded_sites": ["Sc", "Zr", "Zr"], "nearest_dopant_A": 2.0, "nearest_vacancy_A": 4.2}, {"what": "anion vacancy", "bonded_sites": ["Zr", "Zr", "Zr", "Zr"], "nearest_dopant_A": 5.6, "nearest_vacancy_A": 4.2}]}, "monoclinic (P2₁/c)": {"search": "The last vacancy had 63 distinct sites, and r²SCAN+rVV10 refined 6.", "r²SCAN+rVV10": {"a_b_c_A": [5.284, 5.133, 5.22], "angles_deg": [90.0, 90.0, 99.1], "volume_per_cation_site_A3": 34.95, "by_element": {"Sc": {"coordination": 6.3, "bond_A": 2.131, "bader_charge_e": 2.11}, "Zr": {"coordination": 6.5, "bond_A": 2.137, "bader_charge_e": 2.64}, "O": {"coordination": 3.4, "bond_A": 2.138, "bader_charge_e": -1.34}}}, "r²SCAN": {"a_b_c_A": [5.323, 5.157, 5.214], "angles_deg": [90.0, 90.0, 99.4]}, "PBEsol": {"a_b_c_A": [5.287, 5.131, 5.201], "angles_deg": [90.0, 90.0, 99.6]}, "LDA": {"a_b_c_A": [5.233, 5.088, 5.17], "angles_deg": [90.0, 90.0, 99.5]}, "gap_eV": {"r²SCAN+rVV10": 1.64, "r²SCAN": 1.65, "PBEsol": 1.35, "LDA": 1.29, "HSE06": 2.27}, "last_filled_and_first_empty_levels'_shifts_from_the_polar_phase_eV": {"HSE06": [-0.09, -0.02]}, "lowest_sites_found": [{"what": "anion vacancy", "bonded_sites": ["Zr", "Zr", "Zr", "Zr"], "nearest_dopant_A": 4.3, "nearest_vacancy_A": 4.1}, {"what": "anion vacancy", "bonded_sites": ["Sc", "Zr", "Zr"], "nearest_dopant_A": 2.0, "nearest_vacancy_A": 4.1}]}, "antipolar orthorhombic (Pbca)": {"search": "The last vacancy had 63 distinct sites, and r²SCAN+rVV10 refined 6.", "r²SCAN+rVV10": {"a_b_c_A": [5.247, 5.031, 5.086], "volume_per_cation_site_A3": 33.56, "by_element": {"Sc": {"coordination": 6.3, "bond_A": 2.142, "bader_charge_e": 2.11}, "Zr": {"coordination": 6.6, "bond_A": 2.144, "bader_charge_e": 2.65}, "O": {"coordination": 3.4, "bond_A": 2.143, "bader_charge_e": -1.35}}}, "r²SCAN": {"a_b_c_A": [5.256, 5.045, 5.101]}, "PBEsol": {"a_b_c_A": [5.234, 5.02, 5.073]}, "LDA": {"a_b_c_A": [5.196, 4.984, 5.032]}, "gap_eV": {"r²SCAN+rVV10": 1.55, "r²SCAN": 1.6, "PBEsol": 1.31, "LDA": 1.25, "HSE06": 2.15}, "last_filled_and_first_empty_levels'_shifts_from_the_polar_phase_eV": {"HSE06": [-0.07, -0.12]}, "lowest_sites_found": [{"what": "anion vacancy", "bonded_sites": ["Sc", "Zr", "Zr"], "nearest_dopant_A": 2.0, "nearest_vacancy_A": 4.3}, {"what": "anion vacancy", "bonded_sites": ["Zr", "Zr", "Zr", "Zr"], "nearest_dopant_A": 5.7, "nearest_vacancy_A": 4.3}]}, "tetragonal (P4₂/nmc)": {"search": "The last vacancy had 61 distinct sites, and r²SCAN+rVV10 refined 6.", "r²SCAN+rVV10": {"a_b_c_A": [5.175, 5.076, 5.076], "volume_per_cation_site_A3": 33.33, "by_element": {"Sc": {"coordination": 6.3, "bond_A": 2.146, "bader_charge_e": 2.13}, "Zr": {"coordination": 6.6, "bond_A": 2.155, "bader_charge_e": 2.65}, "O": {"coordination": 3.4, "bond_A": 2.155, "bader_charge_e": -1.35}}, "rms_shift_from_the_pure_phase_A": 0.11, "share_of_Hf_and_Zr_with_eight_bonds_of_those_that_vacancies_allow": 1}, "r²SCAN": {"a_b_c_A": [5.199, 5.087, 5.087]}, "PBEsol": {"a_b_c_A": [5.154, 5.063, 5.064]}, "LDA": {"a_b_c_A": [5.091, 5.025, 5.025]}, "gap_eV": {"r²SCAN+rVV10": 1.44, "r²SCAN": 1.48, "PBEsol": 1.12, "LDA": 1.03, "HSE06": 2.09}, "last_filled_and_first_empty_levels'_shifts_from_the_polar_phase_eV": {"HSE06": [0.49, 0.37]}, "lowest_sites_found": [{"what": "anion vacancy", "bonded_sites": ["Sc", "Zr", "Zr", "Zr"], "nearest_dopant_A": 2.1, "nearest_vacancy_A": 3.6}, {"what": "anion vacancy", "bonded_sites": ["Zr", "Zr", "Zr", "Zr"], "nearest_dopant_A": 4.3, "nearest_vacancy_A": 3.6}]}, "non-polar orthorhombic (Pbcn)": {"not_found": "The Pbcn phase wasn't found with fewer vacancies, so there was no cell to put these in."}}, "r²SCAN+rVV10_structure_of_the_polar_phase": {"cell_A": [[10.512, 0.0, 0.0], [0.0, 10.114, 0.0], [0.0, 0.0, 10.174]], "fractional_positions": {"Sc": "0.0159 0.0056 0.0024; 0.2240 0.5284 0.2601", "Zr": "0.0158 0.0092 0.4975; 0.9867 0.2429 0.2449; 0.9843 0.2398 0.7501; 0.0185 0.5074 0.0021; 0.0154 0.5084 0.5011; 0.9831 0.7438 0.2473; 0.9841 0.7428 0.7530; 0.2341 0.0109 0.2492; 0.2317 0.0052 0.7476; 0.2584 0.2324 0.9849; 0.2639 0.2430 0.5002; 0.2344 0.5084 0.7489; 0.2631 0.7418 0.9990; 0.2653 0.7428 0.5014; 0.5145 0.0085 0.0046; 0.5137 0.0049 0.5007; 0.5047 0.2341 0.2661; 0.4853 0.2411 0.7496; 0.5128 0.5076 0.9985; 0.5126 0.5107 0.4976; 0.4820 0.7389 0.2478; 0.4852 0.7417 0.7509; 0.7392 0.0055 0.2502; 0.7346 0.0087 0.7505; 0.7684 0.2400 0.9992; 0.7689 0.2431 0.5013; 0.7325 0.5092 0.2462; 0.7344 0.5090 0.7503; 0.7668 0.7418 0.9972; 0.7657 0.7425 0.4998", "O": "0.1391 0.1461 0.1238; 0.1171 0.1465 0.3736; 0.1327 0.1436 0.6235; 0.1174 0.1428 0.8713; 0.0878 0.4029 0.1747; 0.1829 0.4113 0.4322; 0.0660 0.4092 0.6799; 0.1847 0.4077 0.9277; 0.1281 0.6518 0.1257; 0.1139 0.6487 0.3774; 0.1347 0.6440 0.6266; 0.1156 0.6403 0.8758; 0.0666 0.9136 0.1872; 0.1869 0.9139 0.4314; 0.0662 0.9079 0.6749; 0.1821 0.9063 0.9253; 0.3849 0.1360 0.1280; 0.3733 0.1064 0.3749; 0.3837 0.1071 0.6258; 0.3660 0.1003 0.8748; 0.4269 0.3435 0.4204; 0.3167 0.3392 0.6797; 0.4274 0.3406 0.9295; 0.3784 0.6007 0.1265; 0.3657 0.6092 0.3769; 0.3844 0.6050 0.6257; 0.3653 0.6076 0.8747; 0.3193 0.8463 0.1757; 0.4346 0.8377 0.4298; 0.3180 0.8393 0.6799; 0.4351 0.8402 0.9328; 0.6408 0.1444 0.1344; 0.6341 0.1436 0.6204; 0.6135 0.1442 0.8782; 0.5596 0.4070 0.1752; 0.6723 0.3948 0.4147; 0.5667 0.4071 0.6739; 0.6809 0.4074 0.9269; 0.6307 0.6437 0.1242; 0.6159 0.6423 0.3747; 0.6336 0.6424 0.6235; 0.6167 0.6437 0.8742; 0.5639 0.9126 0.1836; 0.6842 0.9151 0.4326; 0.5665 0.9097 0.6834; 0.6815 0.9122 0.9338; 0.8868 0.1071 0.1247; 0.8628 0.1102 0.3744; 0.8847 0.1051 0.6243; 0.8634 0.1090 0.8726; 0.8225 0.3454 0.1755; 0.9329 0.3433 0.4261; 0.8175 0.3422 0.6774; 0.9346 0.3404 0.9296; 0.8830 0.6034 0.1249; 0.8631 0.6051 0.3753; 0.8838 0.6082 0.6255; 0.8660 0.6037 0.8751; 0.8136 0.8356 0.1801; 0.9314 0.8424 0.4288; 0.8151 0.8401 0.6813; 0.9312 0.8390 0.9299"}}, "run_times": ["one phase's search with PET-MAD, and its r²SCAN+rVV10 relaxations in our DFT code, 10 runs (95 atoms): 505 to 3,113 s each on 4 vCPUs (AMD EPYC).", "r²SCAN+rVV10 single points in our DFT code with a vacancy on each distinct site, and relaxations with steps from PET-MAD, 4 runs (94 atoms): 1,774 to 3,490 s each on 8 vCPUs (AMD EPYC, Intel Xeon).", "tighter r²SCAN+rVV10 relaxations of the phases in our DFT code, 4 runs (94 atoms): 76 to 120 s each on 8 vCPUs (AMD EPYC, Intel Xeon).", "r²SCAN+rVV10 single points in our DFT code, with a search for lower electronic states and Bader charges (94 atoms): 1,199 s on 16 vCPUs (AMD EPYC).", "the phases, bands and saddle relaxed again in r²SCAN, in our DFT code, with steps from PET-MAD (94 atoms): 6,322 s on 8 vCPUs (AMD EPYC).", "tighter r²SCAN relaxations of the phases in our DFT code (94 atoms): 352 s on 8 vCPUs (Intel Xeon).", "r²SCAN single points in our DFT code, with a search for lower electronic states (94 atoms): 1,055 s on 8 vCPUs (Intel Xeon).", "the phases, bands and saddle relaxed again in PBEsol, in our DFT code, with steps from PET-MAD (94 atoms): 3,786 s on 8 vCPUs (AMD EPYC).", "tighter PBEsol relaxations of the phases in our DFT code (94 atoms): 107 s on 8 vCPUs (AMD EPYC).", "PBEsol single points in our DFT code, with a search for lower electronic states (94 atoms): 667 s on 8 vCPUs (Intel Xeon).", "the phases, bands and saddle relaxed again in LDA, in our DFT code, with steps from PET-MAD (94 atoms): 13,497 s on 8 vCPUs (Intel Xeon).", "tighter LDA relaxations of the phases in our DFT code (94 atoms): 108 s on 8 vCPUs (AMD EPYC).", "LDA single points in our DFT code, with a search for lower electronic states (94 atoms): 101 s on 8 vCPUs (AMD EPYC).", "HSE06 single points in our DFT code, with a search for lower electronic states (94 atoms): 7,007 s on 16 vCPUs (Intel Xeon)."]}